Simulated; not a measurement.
{"formula": "Tl2Ce2PaS6", "space_group": "C2/m", "property": "magnetic ground state among collinear orders", "method": {"name": "r²SCAN+rVV10", "program": "dft", "known_error": "On compounds of Ce, Yb and the actinides in our tests, it told rightly whether a magnet has a net moment or is an antiferromagnet in 29 of 41, and gave moments to 30 of 43 that have no magnetic order. Its competing phases and elements may have used any of our builds. Put on one zero, their energies agreed within 0.13 meV per atom in nine of ten, but about one magnetic run in fifty ended in another state."}, "notes": ["The moments are spins alone, and a site's is that within a sphere whose radius is about 0.4 of its atom's shortest bond.", "The values with spin–orbit coupling rest on a further run, with no atom moved and the spins started along c. All the others leave it out. A small change in Ce's spin doesn't show that the coupling matters little.", "Few compounds of Pa have been made, so a missing competing phase is likelier than usual.", "r²SCAN leaves the 4f electron of trivalent Ce at the Fermi level, which can make an insulator a metal. A partly filled 4f shell has several states in r²SCAN, and a calculation can end in one that is up to 0.1 eV per atom above the lowest.", "A partly filled 5f shell has several states in r²SCAN, and a calculation can end in one that is up to 0.1 eV per atom above the lowest, with another gap and another ranking of the magnetic orders.", "The moments on protactinium are the spins alone, without the orbital moment, which opposes the spin and is usually as large or larger. The real moments on protactinium, and their order, may be quite different, or they may vanish.", "r²SCAN puts the filled 5f levels of protactinium too high and the empty ones too low, so the real gap may be much wider than r²SCAN's.", "The ground state's two gaps alone don't show whether spin–orbit coupling has inverted the bands.", "With spin–orbit coupling a gap in r²SCAN+rVV10 is usually too narrow, unless the bands are inverted, so it needn't be nearer the real one than the gap without.", "The moment on Ce is the spin alone, without the orbital moment, which opposes the spin and is usually larger."], "caution": "Some of these results are doubtful; see the notes after them.", "values": {"magnetic_order": "ferromagnetic", "kind_of_order_is_decided_in_this_method": false, "net_moment_μB_per_formula_unit": 3.0, "magnetisation_T": 0.11, "site_moments_μB": {"Ce": 1.0, "Pa": 0.87}, "with_spin_orbit": {"sizes_of_spin_moments_μB": {"Ce": 0.99, "Pa": 0.78}, "net_spin_moment_μB_per_formula_unit": 2.91}, "without_it_on_the_same_k_points": {"sizes_of_spin_moments_μB": {"Ce": 0.98, "Pa": 0.88}, "net_spin_moment_μB_per_formula_unit": 3.0}, "list_of_orders": [{"order": "spins opposed in none of the Pa–Pa pairs at 7.20 Å, none of the Ce–Ce pairs at 4.13 Å, none of the Ce–Pa pairs at 4.16 Å and all at 7.72 Å", "energy_meV_per_magnetic_atom": -0.1}, {"order": "parallel spins", "energy_meV_per_magnetic_atom": 0}, {"order": "spins opposed in none of the Pa–Pa pairs at 7.20 Å, all of the Ce–Ce pairs at 4.13 Å, half of the Ce–Pa pairs at 4.16 Å and half at 7.72 Å", "energy_meV_per_magnetic_atom": 1.1}, {"order": "spins opposed in all of the Pa–Pa pairs at 7.20 Å, none of the Ce–Ce pairs at 4.13 Å, 1/3 of the Ce–Pa pairs at 4.16 Å and none at 7.72 Å", "energy_meV_per_magnetic_atom": 1.7}]}, "structure": {"cell": {"a": 7.221, "b": 12.455, "c": 7.737, "beta": 108.28}, "sites": [["Tl", "4g", 0, 0.1689, 0], ["Ce", "4h", 0, 0.3343, 0.5], ["Pa", "2c", 0, 0, 0.5], ["S", "4i", 0.2484, 0, 0.2963], ["S", "8j", 0.2262, 0.1615, 0.6997]], "relaxed_in": "r²SCAN+rVV10", "starting_structure": "a calculated one from the Alexandria database"}, "ground_state": {"method": "r²SCAN+rVV10", "program": "dft", "energy_above_hull_meV_per_atom": 71}, "notes_on_the_results": {"notes": ["By their coarse meshes of k-points, the list's energies can be several meV off.", "The magnetic order is undecided, since the lowest states are too close to rank with confidence. One of them has opposed spins and no net moment, and the values are for another.", "This is the lowest state found from 12 collinear starts. The list's distances and energies, per Ce or Pa atom, are from rougher runs with fewer k-points, on the structure relaxed from parallel spins. With the full k-points, and relaxed only where that promised a gain, the best other state lies within 0.1 meV per Ce or Pa atom of it. In the rougher runs, an opposed order at +2.0 meV per Ce or Pa atom has a gap in r²SCAN+rVV10 that is 0.16 eV wider than parallel spins'. The list leaves out further states, from +1.5 up."]}}